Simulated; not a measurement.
{"formula": "CeCoGe", "space_group": "P4/nmm", "property": "magnetic ground state among collinear orders", "method": {"name": "r²SCAN", "program": "dft", "known_error": "On compounds of Ce, Yb and the actinides in our tests, it told rightly whether a magnet has a net moment or is an antiferromagnet in 29 of 41, and gave moments to 30 of 43 that have no magnetic order."}, "notes": ["The moments are spins alone, and a site's is that within a sphere whose radius is about 0.4 of its atom's shortest bond.", "Moments that are too large can reverse the polarisation's sign, as they do in iron.", "r²SCAN leaves the 4f electron of trivalent Ce at the Fermi level, which can make an insulator a metal. A partly filled 4f shell has several states in r²SCAN, and a calculation can end in one that is up to 0.1 eV per atom above the lowest. r²SCAN puts the magnetic metals Cr, Fe and Co too low in energy beside many of their compounds, so one that has been made can seem unstable, most of all where that element is among its competing phases.", "In our tests r²SCAN made most magnetic metals' net moments too large, a few by over half. A weak moment can be several times too large, and even a large one may not be real.", "The moment on Ce is the spin alone, without the orbital moment, which opposes the spin and is usually larger."], "caution": "Some of these results are doubtful; see the notes after them.", "values": {"magnetic_order": "ferrimagnetic", "kind_of_order_is_decided_in_this_method": true, "net_moment_μB_per_formula_unit": 0.2, "magnetisation_T": 0.039, "site_moments_μB": {"Ce": -0.84, "Co": 1.26}, "spin_polarisation_at_fermi_level_percent": -43, "list_of_orders": [{"order": "the ground state's order (spins opposed in none of the Co–Co pairs at 2.98 Å, none at 6.63 Å and all of the Ce–Co pairs at 2.92 Å)", "energy_meV_per_magnetic_atom": 0}, {"order": "spins opposed in none of the Co–Co pairs at 2.98 Å, all at 6.63 Å and all of the Ce–Co pairs at 2.92 Å", "energy_meV_per_magnetic_atom": 9.6}, {"order": "spins opposed in half of the Co–Co pairs at 2.98 Å, all at 6.63 Å and 3/4 of the Ce–Co pairs at 2.92 Å", "energy_meV_per_magnetic_atom": 24}, {"order": "spins opposed in all of the Co–Co pairs at 2.98 Å, none at 6.63 Å and half of the Ce–Co pairs at 2.92 Å", "energy_meV_per_magnetic_atom": 61}]}, "measured": ["The measured magnetic order of its Ce atoms is antiferromagnetic, by magnetisation, resistivity and neutron diffraction, at low temperature (Chevalier and Malaman, Solid State Communications, 2004).", "A real order can be non-collinear, or repeat over a longer distance than any of the few arrangements that are calculated.", "Measured: ordered moment 0.38 μB (for Ce, 1.5 K, neutron powder diffraction)."], "structure": {"origin_choice": 2, "cell": {"a": 4.211, "c": 6.628}, "sites": [["Ce", "2c", 0.25, 0.25, 0.3051], ["Co", "2a", 0.75, 0.25, 0], ["Ge", "2c", 0.25, 0.25, 0.8113]], "relaxed_in": "r²SCAN", "starting_structure": "a measured one from the Crystallography Open Database"}, "ground_state": {"method": "r²SCAN", "program": "dft", "energy_above_hull_meV_per_atom": 9}, "notes_on_the_results": {"notes": ["By their coarse meshes of k-points, the list's energies can be several meV off.", "The polarisation is averaged over about 0.1 eV, and is negative since it favours the minority spin.", "Learned potentials relaxed some other structures of this formula and put them higher, and DFT didn't calculate them, so one may still be lower.", "Spins are opposed in all of the Ce–Co pairs at 2.92 Å and in none of the Co–Co pairs at 2.98 Å.", "This is the lowest state found from 15 collinear starts. The list's distances and energies, per Ce or Co atom, are from rougher runs with fewer k-points, on the structure relaxed from parallel spins. Some spins of a parallel start turned over by themselves, so there is no relaxed parallel state to compare with. The list leaves out further states, from +27 up."]}}